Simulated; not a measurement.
{"property": "energy of a planar fault in a random alloy", "host": "Ag", "host_structure": "fcc", "alloy": "Ag(1−x)Pd(x) at x = 0.5", "fault": "intrinsic stacking fault on (1 1 1)", "series": ["The intrinsic stacking fault on (1 1 1) in fcc Ag(1−x)Pd(x)"], "definition": "The energy is the excess over the same cell before it slips, for each unit of area. It's the mean over six planes, each slipped in turn, with no atoms changing places, and so with no segregation. The alloy is taken as random, in the host's structure, and needn't be stable so.", "method": "r²SCAN, with plane waves and PAW, in a leaning periodic cell of 72 atoms with no vacuum, and one fault in its 14 Å. The cell is a special quasirandom one of our own making, with as many guests in each plane, annealed so that their pairs, and the changes in those on slipping, are near a random alloy's. Its volume and atoms were relaxed. After each slip the atoms and the cell's height relaxed again. The plane waves faded out smoothly about a cutoff of 420 eV, with Gaussian smearing of 0.2 eV, and energies are taken to zero width. It was relaxed on 3×3×2 k-points, and its energy is on 6×6×4. The DFT code's search for lower electronic states ran on each final structure, on the coarser mesh, and included magnetic ones. PBEsol and RPBE repeated every slip as single points on r²SCAN's structures, at 360 and 360 eV. The structures were scaled by 0.988 for PBEsol and 1.026 for RPBE, which brings the pure host to that functional's own volume. There is no spin–orbit coupling, and no vibration or temperature. r²SCAN took 3 such cells, from different seeds, and the energy is their mean. The other methods took the first alone, and add r²SCAN's change from that to the mean. The details below are the first's.", "known_errors": "The changes from the pure host missed their check against six measured alloys, of Cu, Ag, Ni and Ge. All fell, as measured, but five fell too far, and the median error was 91% (19 mJ/m²). In Cu that can take the energy below zero, where the measured ones stay positive. The one semiconductor was GeSi, whose measured change is within its own error. Real alloys needn't be random. Denser k-meshes moved three metallic alloys' energies by about 2 mJ/m² or less, which is up to a third of a small one. Six pure metals in this short cell were within 3 mJ/m² of their own records, which is 16% for Ag. Dilute cells from different seeds can be alike, and then understate the error. ", "fault_energy_mJ_per_m2": {"r2SCAN": 56.9, "PBEsol": 67.6, "RPBE": 47.9}, "agreement": "The methods agree on the sign. They span 19.7, or 34% of their mean size.", "by_cell_r2SCAN_mJ_per_m2": [57.5, 56.9, 56.4], "by_slip_mJ_per_m2": {"r2SCAN": [67.0, 48.8, 48.2, 62.5, 49.9, 68.7], "PBEsol": [78.7, 62.9, 63.8, 72.7, 60.4, 70.8], "RPBE": [56.8, 41.8, 42.2, 52.7, 42.1, 55.7]}, "standard_deviation_of_single_slips_r2SCAN_mJ_per_m2": 9.6, "at_the_fault_r2SCAN": {"on_the_coarser_mesh_mJ_per_m2": 50.9, "expansion_along_the_normal_ang": 0.02, "bonds_across_a_plane": {"Ag–Ag": {"count": 9.0, "mean_ang": 2.853}, "Ag–Pd": {"count": 18.0, "mean_ang": 2.841}, "Pd–Pd": {"count": 9.0, "mean_ang": 2.824}}}, "before_the_slip_r2SCAN": {"a_ang": 4.001, "a_over_the_host's": 0.9748, "bonds_in_the_cell": {"Ag–Ag": {"count": 107.0, "mean_ang": 2.848}, "Ag–Pd": {"count": 218.0, "mean_ang": 2.828}, "Pd–Pd": {"count": 107.0, "mean_ang": 2.814}}, "mean_bader_charges_e": {"Ag": 0.11, "Pd": -0.11}, "cell_ang": [[8.488, -4.901, 0.0], [0.0, 9.802, 0.0], [0.0, 0.0, 13.862]], "atoms_ang": ["Ag 1.430 0.838 1.156", "Pd 2.809 3.285 1.150", "Pd 4.240 0.835 1.143", "Ag 5.637 3.256 1.149", "Pd 7.086 0.800 1.168", "Ag 0.029 8.129 1.167", "Pd 1.418 5.696 1.142", "Ag 2.840 -1.627 1.154", "Pd 4.223 5.704 1.144", "Ag 5.665 -1.594 1.164", "Ag 7.083 -4.080 1.144", "Pd 0.004 3.273 1.176", "Pd 2.825 1.603 3.453", "Ag 4.216 4.084 3.466", "Ag 5.667 1.606 3.446", "Ag 7.104 4.078 3.479", "Pd -0.003 6.522 3.470", "Pd 1.430 -0.812 3.482", "Ag 2.805 6.546 3.458", "Pd 4.240 -0.791 3.470", "Ag 5.667 -3.237 3.453", "Pd 7.106 -0.815 3.466", "Pd 0.025 1.638 3.460", "Ag 1.407 4.071 3.481", "Ag 0.023 0.003 5.771", "Pd 1.439 2.470 5.774", "Pd 2.820 -0.013 5.745", "Ag 4.209 2.443 5.769", "Ag 5.675 -0.005 5.772", "Pd 7.077 2.426 5.766", "Pd 0.023 4.935 5.784", "Pd 1.395 7.339 5.749", "Pd 2.817 4.914 5.820", "Ag 4.222 -2.454 5.784", "Ag 5.653 4.900 5.803", "Ag 7.132 -2.429 5.774", "Ag 1.409 0.864 8.072", "Pd 2.828 3.284 8.097", "Ag 4.228 0.800 8.092", "Ag 5.652 3.258 8.089", "Pd 7.097 0.797 8.074", "Ag -0.011 8.157 8.058", "Pd 1.431 5.711 8.059", "Ag 2.818 -1.661 8.089", "Pd 4.235 5.693 8.112", "Ag 5.676 -1.647 8.119", "Pd 7.065 -4.061 8.088", "Pd 0.012 3.311 8.071", "Pd 2.829 1.634 10.398", "Pd 4.219 4.089 10.395", "Ag 5.651 1.612 10.397", "Ag 7.061 4.112 10.397", "Ag 0.026 6.513 10.370", "Ag 1.446 -0.820 10.423", "Pd 2.845 6.505 10.394", "Pd 4.241 -0.819 10.426", "Pd 5.620 -3.269 10.370", "Pd 7.042 -0.812 10.399", "Ag -0.018 1.657 10.390", "Ag 1.423 4.071 10.396", "Pd 0.032 -0.016 12.715", "Pd 1.411 2.437 12.720", "Pd 2.830 0.014 12.702", "Ag 4.198 2.454 12.697", "Pd 5.637 0.020 12.726", "Ag 7.095 2.441 12.715", "Ag -0.003 4.887 12.725", "Pd 1.434 7.336 12.699", "Pd 2.811 4.906 12.725", "Ag 4.226 -2.439 12.688", "Ag 5.639 4.913 12.687", "Ag 7.080 -2.442 12.693"]}, "run_times": ["r²SCAN relaxation of the perfect crystal, in the DFT code (1 atoms): 11 s on 8 vCPUs (AMD EPYC).", "r²SCAN relaxation and single point of the perfect alloy, in the DFT code, 3 runs (72 atoms): 766 to 811 s each on 16 vCPUs (AMD EPYC).", "r²SCAN relaxation and single point of the alloy, slipped on one plane, in the DFT code, 18 runs (72 atoms): 556 to 1,747 s each on 16 vCPUs (AMD EPYC, AMD EPYC 9755, Intel Xeon).", "PBEsol search for the perfect crystal's volume, in the DFT code (1 atoms): 5 s on 8 vCPUs (AMD EPYC).", "PBEsol single points on r²SCAN's structures, in the DFT code, 7 runs (72 atoms): 241 to 810 s each on 16 vCPUs (AMD EPYC, AMD EPYC 9755, Intel Xeon).", "RPBE search for the perfect crystal's volume, in the DFT code (1 atoms): 6 s on 8 vCPUs (AMD EPYC).", "RPBE single points on r²SCAN's structures, in the DFT code, 7 runs (72 atoms): 287 to 969 s each on 16 vCPUs (AMD EPYC, AMD EPYC 9755, Intel Xeon)."]}